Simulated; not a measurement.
{"title": "On amorphous HfO₂ with 6.7 F per nm², one Hf atom takes 2 H in exchange for the surface's halide", "sort": "ligand exchange", "process": "A model of a step in thermal atomic layer etching. Materials and reagents are varied systematically, so this pair needn't be a known or workable etch.", "surface": "amorphous HfO₂ with 6.7 F per nm². The reacting atom is one of the top Hf atoms, chosen for its bonds to F. As prepared it has 5 F and 1 O as neighbours, of which 1 F is terminal. But the starting surface here is a rebuilt form that a search found, 0.21 eV below the prepared one in r²SCAN+rVV10, in which the Hf atom has 5 F and 1 O as neighbours. An O and an F beside that atom have traded sites.", "notation": "Each energy is that of its equation's right side less the left, so it's negative where energy is released. What isn't in square brackets is a gas.", "series": [{"series": "On fluorides and fluorinated surfaces, a metal atom takes 2 H in exchange for the surface's halide", "what_changes": "the surface", "here": "amorphous HfO₂ with 6.7 F per nm²"}, {"series": "On surfaces of HfO₂ that end in a halide, a metal atom takes 2 H in exchange for the surface's halide", "what_changes": "the face or the site", "here": "amorphous HfO₂ with 6.7 F per nm²"}, {"series": "On amorphous HfO₂ with 6.7 F per nm², one Hf atom takes 2 of an anionic ligand in exchange for the surface's halide", "what_changes": "the ligand", "here": "H"}, {"series": "On amorphous HfO₂ with 6.7 F per nm², one Hf atom takes one H after another", "what_changes": "their number", "here": 2}], "method": {"slab": "The slab was cut from a glass that the learned potential PET-MAD-S 1.6 quenched from the melt, and that r²SCAN+rVV10 relaxed to zero stress. Its lower part is held, and carries three split water molecules. That potential placed the water, and annealed the slab, and r²SCAN+rVV10 then chose among several forms. The top's F atoms took the places of the hydroxyls from four split water molecules. For this record DFT relaxed all but the 49 held atoms of the slab's 97 (Hf₂₈H₆O₅₅F₈), in a periodic cell of 11.05 by 10.82 Å at 92° (1.19 nm²) that is 32.5 Å high.", "dft": "Plane-wave PAW DFT in our DFT code, with a cutoff of 570 eV (around which the plane waves fade out), the Γ point alone, Gaussian smearing of 0.02 eV and a dipole correction. Each gas is one molecule in a box, at the same cutoff. Structures were converged on r²SCAN+rVV10's own forces, to 0.03 eV/Å unless a doubt says otherwise, by our optimiser, in which a learned potential only chooses the next point. Each energy is then a single point with a search for lower electronic states, magnetic ones included. The values in HSE06-D3(BJ), rev-vdW-DF2, RPBE and ωB97M-V are such single points on r²SCAN+rVV10's structures, and not those methods' own minima or saddles. RPBE has no dispersion term, so can put a state that dispersion binds, as it does a large adsorbed molecule, far too high.", "search": "Each changed surface was searched with the potential PET-MAD-S 1.6, learned from r²SCAN without spin, with D3(BJ) added, in 144 to 528 relaxations from random starts, short hot dynamics, ligands placed anew and hops of anions. Only forms in which every ligand is whole and bonded to the reacting atom, and no other metal atom has moved by over 1.6 Å, were counted. Those counts include a deeper search, from new starts and with more moves of anions, for the surface with 2 H on its Hf atom and 2 F fewer and the surface without its Hf atom and 4 F. The vacancy was also searched without the limit on moves, which gained 0.1 eV at most. More starts were then made from these states' forms and their relatives' (with other ligands, or more or fewer, on this slab or a like one), and most were first relaxed and ranked with a second learned potential. Such a start led DFT to the given form of [the starting surface], [the surface with 1 H on its Hf atom and 1 F fewer] and [the surface with 2 H on its Hf atom and 2 F fewer]. This record's counts and times leave out that ranking, and the starts that weren't kept. Molecules' shapes and spins were searched with the learned potential OrbMol-v2. DFT relaxed the lowest one or few of each, and its own lowest is given. A lower form may exist."}, "known_errors": ["This sort missed our check against the temperatures at which chlorosilanes and TiCl₄ begin to etch fluoride powders, which tests only an order. Over 17 cases, the energy of an atom's whole removal from one flat face in r²SCAN+rVV10 put 28 of 38 like pairs (74%) in the measured order, where the mark was 75% and chance gives 50%. Those cases rest on seven slabs, and no other ligand or sort of surface was tested.", "A search with twice the effort and another seed led DFT to a form of one of the changed surfaces over 0.1 eV lower in 11 of 46 repeated cases (by up to 1.33 eV). Those repeats were made without any deeper search. On halides, slabs with 1.5 to 2.1 times the atoms changed 12 cases' energies by 0.076 eV on average (2.1% of their mean size), and by at most 0.22. VASP, on the same structures and where it found the same total moments, changed 26 cases' energies by 0.035 eV on average (1.3% of their mean size), and by at most 0.18. A finer k-mesh changed 24 cases' energies by 0.007 eV on average (0.2% of their mean size), and by at most 0.08.", "With two or more ligands on the atom, one search alone can miss a far lower form. ", "Molecules and crystals passed our check of the changes between like cases, against measured or tabulated enthalpies, which include the vibrations that these energies lack. r²SCAN+rVV10's mean errors, with their shares of the enthalpies' mean size, were 0.17 eV (5%) for 19 sublimations of halides, 0.10 eV (9%) for 13 gaseous dimers and adducts, 0.31 eV (33%) for 9 gas reactions that each exchange two to four F for Cl (half of it from InF₃ alone) and 0.33 eV (35%) for 4 reactions that form gaseous acetylacetonates. In the first two groups its values mostly lie above the enthalpies. On r²SCAN+rVV10's structures the four shares were 4, 8, 50 and 52% in HSE06-D3(BJ); 11, 10, 39 and 46% in rev-vdW-DF2; 43, 42, 41 and 53% in RPBE; 4, 5, 35 and 24% in ωB97M-V.", "Energies are electronic ones, extrapolated to no smearing, with no zero-point, thermal or entropy terms and no spin–orbit coupling. They hold for this slab and coverage, and the slab's size wasn't varied for this case.", "These are differences between minima. No barrier was calculated, nor any decomposition of the ligands, and each gas is the one written molecule, though some would condense or form larger ones."], "doubts": ["This is one patch of 1.2 nm² of one glass, whose sites differ from each other and from other patches'."], "values": [{"quantity": "energy to take up the last ligand from its acid", "definition": "[the surface with 1 H on its Hf atom and 1 F fewer] + H₂ → [the surface with 2 H on its Hf atom and 2 F fewer] + HF", "eV": {"r²SCAN+rVV10": 2.19, "HSE06-D3(BJ)": 1.98, "rev-vdW-DF2": 2.11, "RPBE": 2.03, "ωB97M-V": 2.05}, "agreement": "The 4 methods with dispersion agree on the sign, and span 0.21 eV, or 10% of r²SCAN+rVV10's value. RPBE, without dispersion, has the same sign as r²SCAN+rVV10."}, {"quantity": "energy for the atom to leave with its ligands", "definition": "[the surface with 2 H on its Hf atom and 2 F fewer] → [the surface without its Hf atom and 4 F] + HfH₂F₂", "eV": {"r²SCAN+rVV10": 4.62, "HSE06-D3(BJ)": 4.48, "rev-vdW-DF2": 3.85, "RPBE": 2.38, "ωB97M-V": 4.68}, "agreement": "The 4 methods with dispersion agree on the sign, and span 0.83 eV, or 18% of r²SCAN+rVV10's value. RPBE, without dispersion, has the same sign as r²SCAN+rVV10."}, {"quantity": "energy for the atom to leave as its plain halide", "definition": "[the starting surface] → [the surface without its Hf atom and 4 F] + HfF₄", "eV": {"r²SCAN+rVV10": 4.53, "HSE06-D3(BJ)": 4.27, "rev-vdW-DF2": 3.63, "RPBE": 1.97, "ωB97M-V": 4.66}, "agreement": "The 4 methods with dispersion agree on the sign, and span 1.03 eV, or 23% of r²SCAN+rVV10's value. RPBE, without dispersion, has the same sign as r²SCAN+rVV10."}, {"quantity": "energy of the whole removal from this site", "definition": "[the starting surface] + 2 H₂ → [the surface without its Hf atom and 4 F] + HfH₂F₂ + 2 HF", "eV": {"r²SCAN+rVV10": 9.03, "HSE06-D3(BJ)": 8.37, "rev-vdW-DF2": 8.01, "RPBE": 6.13, "ωB97M-V": 8.86}, "agreement": "The 4 methods with dispersion agree on the sign, and span 1.02 eV, or 11% of r²SCAN+rVV10's value. RPBE, without dispersion, has the same sign as r²SCAN+rVV10."}, {"quantity": "energy to take up the last ligand from another reagent", "definition": "[the surface with 1 H on its Hf atom and 1 F fewer] + SiH₄ → [the surface with 2 H on its Hf atom and 2 F fewer] + SiH₃F", "eV": {"r²SCAN+rVV10": 1.03, "HSE06-D3(BJ)": 0.98, "rev-vdW-DF2": 1.01, "RPBE": 1.05, "ωB97M-V": 0.94}, "agreement": "The 4 methods with dispersion agree on the sign, and span 0.09 eV, or 9% of r²SCAN+rVV10's value. RPBE, without dispersion, has the same sign as r²SCAN+rVV10."}, {"quantity": "energy of the whole removal from this site by that reagent", "definition": "[the starting surface] + 2 SiH₄ → [the surface without its Hf atom and 4 F] + HfH₂F₂ + 2 SiH₃F", "eV": {"r²SCAN+rVV10": 6.72, "HSE06-D3(BJ)": 6.37, "rev-vdW-DF2": 5.81, "RPBE": 4.19, "ωB97M-V": 6.65}, "agreement": "The 4 methods with dispersion agree on the sign, and span 0.91 eV, or 14% of r²SCAN+rVV10's value. RPBE, without dispersion, has the same sign as r²SCAN+rVV10."}], "notes": ["With 1 H, 1 H lies under the surface, and no way there was calculated. So that state's energy isn't that of binding on top.", "In the search for the surface with 2 H on its Hf atom and 2 F fewer, the learned potential met a form 0.47 eV below the given one, in which a ligand broke up or bonded to another atom than a metal's, and which DFT didn't calculate. That potential is unreliable where electrons pass to such a metal: it put a hydride on ZrF₄ 2.2 eV lower with its H moved to an F, which in r²SCAN+rVV10 is 2.7 eV higher.", "With 2 H, a form with a ligand on a neighbouring atom may lie lower.", "With 2 H, 1 H lies under the surface, and no way there was calculated. So that state's energy isn't that of binding on top.", "Around the vacancy, 1 of the surface's own O has changed site. That state's energy includes this, on which the methods can differ much."], "states": {"about": "All of these are r²SCAN+rVV10's, unless a key names another method. An atom's number is its place in the cell, and a bonded neighbour is any atom within about 1.3 times the sum of the covalent radii. A slab's gap and edges are those of the whole thin slab at its k-points, surface states and underside included, so they aren't the material's own. Where a molecule has no bound empty level, its LUMO is a state of its box. The dipole is the whole cell's, and is positive where its positive end is on top. Numbers differ from state to state. Positions are those of the reacting atom, its ligands and their bonded neighbours, or of the atoms around a vacancy, with the vacuum along +z.", "each": [{"state": "the starting surface", "formula": "Hf₂₈H₆O₅₅F₈", "other_starts_relaxed_by_dft_lie_higher_by_eV": [0.21], "bonded_neighbours_Å": {"Hf55": "F97 1.88, F72 2.07, F94 2.12, F96 2.16, F95 2.20, O81 1.94"}, "bonds_that_tie_it_to_the_surface_Å": {"Hf55": [1.94, 2.07, 2.12, 2.16, 2.2]}, "bader_charges_e": {"Hf55": 2.83}, "gap_eV": {"r²SCAN+rVV10": 4.42, "HSE06-D3(BJ)": 5.53}, "band_edges_from_the_vacuum_eV": {"r²SCAN+rVV10": {"highest_filled": -7.47, "lowest_empty": -3.05}, "HSE06-D3(BJ)": {"highest_filled": -8.19, "lowest_empty": -2.66}}, "dipole_e_Å": -0.63, "positions_Å": "Hf55 4.42 5.08 17.03; F72 5.22 3.18 17.17; O81 6.02 6.02 16.47; F94 3.00 6.65 17.15; F95 2.74 3.65 16.98; F96 3.51 5.46 15.11; F97 4.49 5.29 18.90"}, {"state": "the surface with 1 H on its Hf atom and 1 F fewer", "formula": "Hf₂₈H₇O₅₅F₇", "other_starts_relaxed_by_dft_lie_higher_by_eV": [0.14, 0.19, 0.4, 0.48], "bonded_neighbours_Å": {"Hf55": "F96 1.88, F72 2.08, F94 2.13, F95 2.20, O81 1.94, H97 2.06"}, "bonds_that_tie_it_to_the_surface_Å": {"Hf55": [1.94, 2.08, 2.13, 2.2]}, "ligands'_bonds_to_metal_atoms_Å": ["H: H97–Hf55 2.06, H97–Hf84 2.14"], "rise_from_its_starting_place_Å": -0.07, "bader_charges_e": {"Hf55": 2.76, "H97": -0.63}, "gap_eV": {"r²SCAN+rVV10": 4.4, "HSE06-D3(BJ)": 5.51}, "dipole_e_Å": -0.68}, {"state": "the surface with 2 H on its Hf atom and 2 F fewer", "formula": "Hf₂₈H₈O₅₅F₆", "other_starts_relaxed_by_dft_lie_higher_by_eV": [0.06, 0.17, 0.2, 0.21], "bonded_neighbours_Å": {"Hf55": "H97 1.81, H96 2.05, O81 1.93, F72 2.07, F94 2.15, F95 2.21"}, "bonds_that_tie_it_to_the_surface_Å": {"Hf55": [1.93, 2.07, 2.15, 2.21]}, "ligands'_bonds_to_metal_atoms_Å": ["H: H96–Hf55 2.05, H96–Hf84 2.12", "H: H97–Hf55 1.81"], "rise_from_its_starting_place_Å": -0.18, "bader_charges_e": {"Hf55": 2.57, "H96": -0.62, "H97": -0.49, "sum over the ligands": -1.12}, "gap_eV": {"r²SCAN+rVV10": 4.2, "HSE06-D3(BJ)": 5.16}, "band_edges_from_the_vacuum_eV": {"r²SCAN+rVV10": {"highest_filled": -7.32, "lowest_empty": -3.12}, "HSE06-D3(BJ)": {"highest_filled": -7.88, "lowest_empty": -2.72}}, "dipole_e_Å": -0.66, "positions_Å": "Hf55 4.39 4.99 16.86; F72 5.20 3.13 17.23; O81 5.98 5.98 16.41; Hf84 1.88 6.93 15.41; F94 3.02 6.63 17.11; F95 2.69 3.59 17.00; H96 3.38 5.47 15.13; H97 4.38 5.28 18.65"}, {"state": "H₂", "formula": "H₂", "bonded_neighbours_Å": {"H1": "H2 0.74"}, "bader_charges_e": {"H1": 0.0, "H2": 0.0}}, {"state": "HF", "formula": "HF", "bonded_neighbours_Å": {"H1": "F2 0.92"}, "bader_charges_e": {"H1": 0.72, "F2": -0.72}}, {"state": "the surface without its Hf atom and 4 F", "formula": "Hf₂₇H₆O₅₅F₄", "other_starts_relaxed_by_dft_lie_higher_by_eV": [0.21, 0.35, 0.42], "bonded_neighbours_Å": {"F92": "Hf82 1.91", "Hf82": "F92 1.91, O81 1.96, O67 1.99, O76 2.11, O54 2.18", "Hf77": "O23 2.00, O51 2.01, O73 2.07, O76 2.15, O53 2.24, O64 2.26", "Hf72": "O23 1.98, O57 1.99, O51 2.07, O65 2.08, F80 2.23, F75 2.34", "Hf70": "F69 1.89, O55 2.01, O78 2.05, O60 2.07, O66 2.11", "Hf24": "O44 2.00, O64 2.01, O25 2.02, O51 2.08, O10 2.11, O79 2.23", "O79": "Hf48 1.99, Hf38 2.20, Hf24 2.23", "Hf38": "O34 1.99, O29 2.05, O10 2.09, O55 2.13, O79 2.20, O83 2.29, O44 2.34"}, "gap_eV": {"r²SCAN+rVV10": 4.35, "HSE06-D3(BJ)": 5.45}, "dipole_e_Å": -0.44, "positions_Å": "Hf24 4.00 3.95 12.77; Hf38 6.21 5.76 11.69; Hf70 7.59 6.55 15.21; Hf72 4.60 1.57 15.97; Hf77 2.01 3.12 15.26; O79 4.14 6.14 12.36; Hf82 1.89 7.03 15.51; F92 3.17 6.84 16.91"}, {"state": "HfH₂F₂", "formula": "HfH₂F₂", "bonded_neighbours_Å": {"Hf1": "H3 1.83, H2 1.83, F4 1.87, F5 1.87"}, "bader_charges_e": {"Hf1": 2.47, "H2": -0.55, "H3": -0.55, "F4": -0.69, "F5": -0.69}, "homo_lumo_gap_eV": {"r²SCAN+rVV10": 5.05, "HSE06-D3(BJ)": 5.98}, "positions_Å": "Hf1 8.06 8.18 8.09; H2 7.52 9.38 6.81; H3 6.65 7.70 9.14; F4 9.35 9.01 9.17; F5 8.71 6.65 7.23"}, {"state": "HfF₄", "formula": "HfF₄", "bonded_neighbours_Å": {"Hf1": "F5 1.89, F2 1.89, F4 1.89, F3 1.89"}, "bader_charges_e": {"Hf1": 2.78, "F5": -0.69}}, {"state": "SiH₄", "formula": "SiH₄", "bonded_neighbours_Å": {"Si1": "H2 1.48, H4 1.48, H3 1.48, H5 1.48"}, "bader_charges_e": {"Si1": 2.77, "H5": -0.69}}, {"state": "SiH₃F", "formula": "SiH₃F", "bonded_neighbours_Å": {"Si1": "H3 1.48, H2 1.48, H4 1.48, F5 1.60"}, "bader_charges_e": {"Si1": 2.96, "H4": -0.7, "F5": -0.87}}]}, "run_times": ["r²SCAN+rVV10 relaxation in our DFT code, with the learned potential PET-MAD choosing the steps, 22 runs (92 to 97 atoms): 44 to 205 s each on 16 vCPUs (AMD EPYC, AMD EPYC 9755, Intel Xeon).", "r²SCAN+rVV10 single point in our DFT code, with a search for lower electronic states, 22 runs (92 to 97 atoms): 86 to 276 s each on 16 vCPUs (AMD EPYC, AMD EPYC 9755, Intel Xeon).", "search for low forms with the learned potential PET-MAD and D3(BJ), 6 runs (92 to 97 atoms): 970 to 3,118 s each on 16 vCPUs (AMD EPYC, Intel Xeon).", "search for low forms with the learned potential PET-MAD and D3(BJ), 2 runs (92 to 97 atoms): 1,340 to 1,864 s each on 32 vCPUs (AMD EPYC, Intel Xeon).", "rev-vdW-DF2 single point in our DFT code, with a search for lower electronic states, 5 runs (92 to 97 atoms): 72 to 146 s each on 16 vCPUs (AMD EPYC, AMD EPYC 9755, Intel Xeon 6975P-C).", "RPBE single point in our DFT code, with a search for lower electronic states, 5 runs (92 to 97 atoms): 41 to 130 s each on 16 vCPUs (AMD EPYC, AMD EPYC 9755, Intel Xeon 6975P-C).", "HSE06-D3(BJ) single point in our DFT code, with a search for lower electronic states, 3 runs (97 atoms): 20 to 21 s each on one H100.", "ωB97M-V single point in our DFT code, with a search for lower electronic states, 3 runs (97 atoms): 52 to 56 s each on one H100.", "search for a molecule's low forms with the learned potential OrbMol-v2, 6 runs (2 to 5 atoms): 13 to 18 s each on 8 vCPUs (AMD EPYC, Intel Xeon).", "r²SCAN+rVV10 relaxation of a molecule in our DFT code, with the learned potential OrbMol-v2 choosing the steps, 6 runs (2 to 5 atoms): 10 to 37 s each on 16 vCPUs (AMD EPYC).", "r²SCAN+rVV10 single point of a molecule in our DFT code, with a search for lower electronic states, 6 runs (2 to 5 atoms): 32 to 86 s each on 8 vCPUs (AMD EPYC).", "rev-vdW-DF2 single point of a molecule in our DFT code, with a search for lower electronic states, 6 runs (2 to 5 atoms): 16 to 49 s each on 8 vCPUs (AMD EPYC).", "RPBE single point of a molecule in our DFT code, with a search for lower electronic states, 6 runs (2 to 5 atoms): 8 to 29 s each on 8 vCPUs (AMD EPYC).", "HSE06-D3(BJ) single point of a molecule in our DFT code, with a search for lower electronic states, 5 runs (2 to 5 atoms): 19 to 56 s each on 8 vCPUs (AMD EPYC).", "ωB97M-V single point of a molecule in our DFT code, with a search for lower electronic states, 4 runs (2 to 5 atoms): 66 to 215 s each on 8 vCPUs (AMD EPYC).", "HSE06-D3(BJ) single point in our DFT code, with a search for lower electronic states (92 atoms): 20 s on one H200.", "ωB97M-V single point in our DFT code, with a search for lower electronic states (92 atoms): 46 s on one H200.", "a run of our DFT code that needed more memory (5 atoms): 81 s on 8 vCPUs (AMD EPYC).", "ωB97M-V single point of a molecule in our DFT code, with a search for lower electronic states (5 atoms): 18 s on one H200.", "HSE06-D3(BJ) single point of a molecule in our DFT code, with a search for lower electronic states (5 atoms): 11 s on one H200.", "ωB97M-V single point of a molecule in our DFT code, with a search for lower electronic states (5 atoms): 17 s on one H100.", "HSE06-D3(BJ) single point in our DFT code, with a search for lower electronic states (92 atoms): 822 s on 16 vCPUs (AMD EPYC 9755).", "ωB97M-V single point in our DFT code, with a search for lower electronic states (92 atoms): 2,588 s on 16 vCPUs (AMD EPYC)."]}